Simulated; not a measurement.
{"property": "capture of carriers at a defect's level", "host": "monoclinic HfO₂", "formula": "HfO2", "space_group": "P2_1/c", "defect": "Si on a site of Hf next to a vacancy of O", "symbol": "Si_Hf–v_O", "level": "(-2/-3)", "lies_on": "site 2 of O's 2 kinds (3 Hf at a mean 2.08 Å in the crystal)", "method": "Every value is calculated by DFT, and not measured, in our plane-wave PAW DFT code. Each is under its method's name: the screened hybrid HSE06; DD-r²SCAN, which is r²SCAN with a share of 1/ε∞ = 0.22 of unscreened exact exchange; the middle-range hybrid HISS; or plain r²SCAN, whose gap is too narrow. The cell has 144 sites, on r²SCAN's lattice, with one mean-value k-point and smooth cutoffs centred on 510 eV (HSE06 and HISS) and 540 eV (DD-r²SCAN and r²SCAN). Each charge's start came from a search of many sites, shapes and spins in r²SCAN and HSE06, on an earlier build. HSE06 relaxed those starts. To find two states that a downhill path joins, one charge's structure is then given the other charge and relaxed. Each method relaxed both states at those spins, and followed each along the line through the minima, with closed shells kept unpolarised. Lower electronic states were searched for at both minima's structures, and not at the other points. The points take a looser SCF tolerance than the default, which moved a test's energy by under 0.2 meV. Where the carrier leaves its orbital on the defect, the difference of the two curves is extended as a straight line. Levels have Kumagai and Oba's correction (Phys. Rev. B 89, 195205), and count from that method's own band edges. The ions beyond the cell are added, as a second vibration that a point charge displaces, to the relaxation energies, Huang–Rhys factors, light, barriers and cross-sections. Cross-sections follow Alkauskas, Yan and Van de Walle (Phys. Rev. B 90, 075202), on each method's anharmonic curves. All take HSE06's electron–phonon coupling with the bands within 26 meV of the edge, uncorrected for the cell's charge, and a point charge's Sommerfeld factor at HSE06's harmonic mean mass. That analysis is by our own code. There is no spin–orbit coupling, dispersion term, vibrational entropy or narrowing of the gap by vibrations.", "lab_check": {"result": "This kind missed most of the marks that were set before it was compared with measurements. Only its levels passed. The figures are HSE06's, mostly for Si, Ge and GaN, and no gate oxide or silicon nitride was checked.", "levels": "Passed in HSE06 and DD-r²SCAN, and missed in the other two. 55 of 57 were found, and missed by 0.13 eV on average (10% of the gap), and by up to 0.67. DD-r²SCAN's missed by 0.13, HISS's by 0.18 and r²SCAN's by 0.28. Differences within a host missed by 0.14 eV, which is 90% of their mean size, though those over 0.2 eV had the right sign in 93% of pairs. The only three in oxides (Ga₂O₃ and ZnO) were all about 0.4 eV too shallow (34 to 71% of their depth). HSE06's gaps of GaN and AlN are 8% too narrow, and the other hybrids' 5 to 16% too wide. Oxides' gaps may be further off.", "relaxation_energies": "Missed. 20 were too large by 0.17 eV on average (53% of the measured mean), as an offset and not a factor, and the other hybrids' were larger still. In GaN about 0.07 eV of that comes from how the measured ones are defined. Changes within a host were good to 28%, and those over 0.1 eV had the right sign in 96% of pairs. Ten phonon energies were 37% too low, largely as they leave out the ions beyond the cell.", "light": "Missed. All 16 energies were too low, by 0.45 eV on average (17%; DD-r²SCAN's missed by 12% and HISS's by 11%) and by up to 1.3 in ZnO, though changes over 0.2 eV within a host all had the right sign. Ten widths in GaN were within 11% on average, but their order was unreliable.", "cross_sections": "Missed badly. 30 of 44 got a value. The 16 that release under three times their relaxation energy were off by a median factor of 10, and by up to 10⁵. The other 14 were off by a median factor of about 6,000, and by up to 10¹⁰ or more, nearly all too low, as were all 7 at attractive centres.", "barriers": "Missed. The cross-sections' own had a value for only 11, which missed by 0.02 eV on average, or as much as their size. Of the 16 classical barriers on the curves, 8 were under 0.1 eV, and the rest were 0.12 to 2.3 eV. So a high barrier or a small cross-section here doesn't show that the real capture is slow."}, "known_error": "A random sample, of 69 levels of 25 defects, was repeated in HSE06 in a cell about twice as large, at one k-point. In gaps over 2 eV the levels moved by 0.3% of the gap on average, the relaxation energies by 1.5% of their mean and the barriers by 5% of theirs. In narrower gaps those were 1.3%, 7% and 27%, the last mostly in a few cases. Cross-sections typically moved under twofold, but at worst by over 10⁵ (in Ge). By the later, fuller set of those repeats, about one in nine distances between the minima, and one in seven Huang–Rhys factors, moved by 10% or more. Searching 26 crossings in all coordinates changed their barriers by about 20% of their mean, and lowered 5 by over 0.1 eV. In a small cell, VASP's HSE06 repeated 172 sums of the two relaxation energies to 0.3% of their mean in the wider gaps, and to 0.5% in the narrower. In one more it ended in another electronic state, and was 55% higher. A barrier that rests on an extended curve is rough. Searching 61 defects again, with three times the random moves, found a lower state at 7 of their 183 stable charges (4%).", "definitions": "Q is the mass-weighted distance along the straight line from the higher charge's minimum (x = 0) to the lower's (x = 1). A charge's relaxation energy is its energy at the other's structure above its own minimum. Its phonon energy is from the cell's curvature along Q about that minimum, and its Huang–Rhys factor counts the phonons in its relaxation. A barrier on the curves is the least classical energy at which the two states meet, with the carrier at its band's edge. Tunnelling or a crossing off the line can make a real activation energy far lower, and a repulsive centre's field adds to it. Marcus's is (released − λ)²/4λ, for the mean relaxation energy λ, where the two are within twofold. A capture is inverted if it releases more than the final charge's relaxation energy. Light's energies are vertical ones, between the level and that band's edge. They're given where they lie in the gap and both charges keep the carrier on the defect, and don't show that it glows. A width is at half height, for a Gaussian. It takes one vibration along the line for all those in the cell, and so is narrower than they would give wherever soft and stiff ones both take part. A cross-section is for direct capture by many phonons alone, into one final structure, and is the coefficient over √(3kT/m), with the density-of-states mass. It leaves out capture through excited or hydrogen-like states, other vibrations, Auger capture and light, so a real one can be far larger. The carrier is taken to be in its band, though many oxides trap holes by themselves. A host's atom between the sites, with an empty site beside it, has sometimes just swung aside by about 1 Å, with its bonds whole. A small v is a vacancy.", "notes_with_values_in_HSE06_unless_they_name_another_method": ["In this host HSE06 traps a hole with no defect, about 0.11 eV from its band's edge. So a defect binds one only by as much as its level is deeper than that.", "Some of these results are doubtful; see the notes after them."], "band_gap_eV": {"HSE06": 5.72, "DD-r²SCAN": 6.58, "HISS": 6.58, "r²SCAN": 4.59}, "level_above_valence_band_eV": {"HSE06": 5.46, "DD-r²SCAN": 5.91, "HISS": 6.2, "r²SCAN": 4.58}, "distance_between_the_minima_u½Å": {"HSE06": 4.67, "DD-r²SCAN": 4.89, "HISS": 5.01, "r²SCAN": 4.26}, "longest_move_of_an_atom_Å": {"HSE06": 0.36, "DD-r²SCAN": 0.36, "HISS": 0.37, "r²SCAN": 0.32}, "part_of_each_relaxation_energy_from_ions_beyond_the_cell_eV": 0.28, "states": [{"charge": -2, "net_spin_μB": 0, "structure_in_HSE06": "One Si lies 0.73 Å from a 7-fold site of Hf, with 2 O at 1.76 to 1.79 Å and 1 Hf at 2.82 Å. A 3-fold site of O is empty, 1.47 Å from the Si.", "relaxation_energy_eV": {"HSE06": 1.09, "DD-r²SCAN": 1.15, "HISS": 1.2, "r²SCAN": 0.99}, "phonon_energy_meV": {"HSE06": 20, "DD-r²SCAN": 20, "HISS": 20, "r²SCAN": 19}, "Huang_Rhys_factor": {"HSE06": 45.0, "DD-r²SCAN": 47.0, "HISS": 49.0, "r²SCAN": 41.0}}, {"charge": -3, "net_spin_μB": 1, "structure_in_HSE06": "One Si lies between the sites, with 2 O at 1.74 to 1.78 Å and 2 Hf at 2.69 to 2.73 Å. A 7-fold site of Hf is empty, 1.07 Å from the Si. A 3-fold site of O is empty, 1.19 Å from the Si. The two empty sites are 2.05 Å apart.", "relaxation_is_a_rough_one_from_an_extended_curve_in": "HSE06 and r²SCAN", "relaxation_energy_eV": {"HSE06": 0.9, "DD-r²SCAN": 0.95, "HISS": 0.95, "r²SCAN": 0.79}, "phonon_energy_meV": {"HSE06": 19, "DD-r²SCAN": 19, "HISS": 19, "r²SCAN": 19}, "Huang_Rhys_factor": {"HSE06": 35.0, "DD-r²SCAN": 38.0, "HISS": 39.0, "r²SCAN": 30.0}}], "electron_capture": {"reaction": "Si_Hf–v_O(-2) + e⁻ → Si_Hf–v_O(-3)", "centre": "repulsive", "energy_released_eV": {"HSE06": 0.26, "DD-r²SCAN": 0.67, "HISS": 0.37, "r²SCAN": 0.0}, "barrier_on_the_curves_eV": {"DD-r²SCAN": 0.03}, "Marcus's_barrier_eV": {"HSE06": 0.14, "DD-r²SCAN": 0.04, "HISS": 0.12, "r²SCAN": 0.22}, "absorbed_light_that_frees_the_carrier_eV": {"HSE06": 1.35, "DD-r²SCAN": 1.81, "HISS": 1.57, "r²SCAN": 1.0}, "direct_multiphonon_cross_section_at_300_K_cm²": {"HSE06": 2.9e-20, "DD-r²SCAN": 2.4e-18, "HISS": 9.3e-20, "r²SCAN": 4.1e-22}, "its_range_among_the_hybrids_in_decades": 1.9, "in_HSE06": {"coupling_eV_per_u½Å": 0.023, "coupling_taken_at": "Si_Hf–v_O(-3)", "Sommerfeld_factor_at_300_K": 0.00016, "coefficient_at_300_K_cm³_per_s": 2.7e-13, "cross_section_cm²": {"150 K": 1.3e-22, "450 K": 3.2e-19}, "its_activation_energy_near_300_K_eV": 0.17}}, "hole_capture": {"reaction": "Si_Hf–v_O(-3) + h⁺ → Si_Hf–v_O(-2)", "centre": "attractive", "energy_released_eV": {"HSE06": 5.46, "DD-r²SCAN": 5.91, "HISS": 6.2, "r²SCAN": 4.58}, "barrier_on_the_curves_eV": {"HSE06": "over 2.5", "DD-r²SCAN": "over 2.5", "HISS": "over 2.5", "r²SCAN": "over 2.5"}, "Marcus's_barrier_eV": {"HSE06": "over 2.5", "DD-r²SCAN": "over 2.5", "HISS": "over 2.5", "r²SCAN": "over 2.5"}, "emitted_light_eV": {"HSE06": 4.37, "DD-r²SCAN": 4.77, "HISS": 5.0, "r²SCAN": 3.59}, "its_width_at_0_K_eV": {"HSE06": 0.46, "DD-r²SCAN": 0.46, "HISS": 0.46, "r²SCAN": 0.45}, "doubts_on_the_cross_section": "In HSE06 the capture releases over three times its relaxation energy, where one vibration gives far too little, and other routes usually take over. The coupling along the line is very weak, as it is where symmetry forbids it, so other vibrations, or a band just past the edge, may carry the capture. An attractive centre often captures much faster through its hydrogen-like states.", "direct_multiphonon_cross_section_at_300_K_cm²": {"HSE06": "under 1e-24", "DD-r²SCAN": "under 1e-24", "HISS": "under 1e-24", "r²SCAN": "under 1e-24"}, "in_HSE06": {"coupling_eV_per_u½Å": 0.0016, "coupling_taken_at": "Si_Hf–v_O(-3)", "Sommerfeld_factor_at_300_K": 45.0}}, "agreement_between_methods": {"the_level_lies": {"in the gap's upper half": "HSE06, DD-r²SCAN, HISS and r²SCAN"}, "the_lower_barrier_on_the_curves_is": {"the electron's": "HSE06, DD-r²SCAN, HISS and r²SCAN"}, "the_electron's_capture_is": {"not inverted": "HSE06, DD-r²SCAN, HISS and r²SCAN"}, "the_hole's_capture_is": {"inverted": "HSE06, DD-r²SCAN, HISS and r²SCAN"}, "range_of_λ_among_the_hybrids_as_percent_of_its_mean": 8}, "atoms_in_HSE06": {"orbital_that_takes_the_carrier": "By Löwdin's projections at x = 0.5 and one k-point, which can make like atoms differ, it has 47% on Hf1 (mostly d), 9% on Hf3 (mostly d), 8% on Hf2 (mostly d), 6% on Hf4 (mostly d) and 5% on Si1 (mostly p), and 4% on the half of the atoms that is furthest from the defect.", "bonds_and_near_distances_that_change_most_Å_from_-2_to_-3": ["Hf1–Si1 3.303 → 2.734", "O9–Hf1 2.319 → 2.651", "Hf2–Hf1 3.359 → 3.174", "Hf1–O8 2.174 → 2.338", "Hf2–Si1 2.816 → 2.689", "O3–Hf3 2.263 → 2.190", "Hf1–O7 2.162 → 2.235"], "shortest_distances_between_a_vacancy's_neighbours_Å": ["Hf–Si 2.82 → 2.69 (3.31 in the perfect crystal)", "Hf–Si 3.30 → 2.73 (3.91 in the perfect crystal)", "Hf–Hf 3.36 → 3.17 (3.41 in the perfect crystal)"], "columns": "atom | place at x = 0, in Å from the defect's middle | move to x = 1, in Å | moments at x = 0 and 1, in μB | Bader charges likewise", "nearest_atoms": ["Si1 | -0.50 0.53 -0.09 | 0.34 -0.10 -0.06 | 0.00 0.08 | 0.97 0.85", "O1 | 0.06 1.99 -0.90 | 0.01 -0.01 0.00 | 0.00 0.02 | -1.52 -1.53", "O2 | -0.39 1.21 1.56 | 0.01 -0.09 -0.09 | 0.00 0.00 | -1.52 -1.52", "Hf1 | 1.62 -1.96 -0.58 | -0.14 0.22 0.06 | 0.00 0.44 | 2.53 2.15", "Hf2 | 1.30 0.13 2.04 | 0.02 -0.03 0.03 | 0.00 0.10 | 2.45 2.42", "O3 | 2.79 -1.01 1.04 | 0.07 0.04 0.05 | 0.00 0.02 | -1.44 -1.43", "O4 | 0.90 -1.33 -2.44 | 0.03 -0.06 -0.11 | 0.00 0.03 | -1.37 -1.37", "O5 | 0.08 -1.38 2.65 | -0.02 0.02 0.09 | 0.00 0.03 | -1.38 -1.38", "O6 | -0.09 -3.04 -0.83 | -0.04 -0.01 -0.03 | 0.00 0.01 | -1.37 -1.38", "O7 | 3.23 -0.92 -1.58 | 0.03 -0.01 -0.02 | 0.00 0.02 | -1.42 -1.43", "O8 | 2.32 -3.50 0.79 | -0.01 0.03 0.02 | 0.00 0.01 | -1.41 -1.41", "Hf3 | 3.88 0.56 -0.18 | -0.06 -0.02 0.00 | 0.00 0.06 | 2.75 2.71", "Hf4 | 2.10 0.13 -3.22 | 0.00 -0.01 0.02 | 0.00 0.06 | 2.76 2.73", "O9 | 2.74 -3.58 -1.80 | 0.04 -0.06 -0.02 | 0.00 0.00 | -1.41 -1.39"]}, "curves_in_HSE06": {"columns": "x | Q in u½Å | the cell's energy in eV above its own minimum, of Si_Hf–v_O(-2) | of Si_Hf–v_O(-3). Brackets mark a point that the curve leaves out, as one charge's electrons are changing their state there or before it, and a dash one that wasn't obtained.", "points": ["-1.37 | -6.41 | 2.633 | –", "-1.04 | -4.87 | 1.423 | –", "-0.72 | -3.34 | 0.624 | –", "-0.40 | -1.85 | 0.179 | (0.894)", "0.00 | 0.00 | 0.000 | (0.586)", "0.25 | 1.17 | 0.058 | 0.350", "0.50 | 2.33 | 0.214 | 0.171", "0.75 | 3.50 | 0.457 | 0.049", "1.00 | 4.67 | 0.809 | 0.000", "1.44 | 6.72 | 1.873 | 0.260", "1.64 | 7.65 | 2.660 | 0.643", "1.88 | 8.75 | 3.977 | 1.452", "2.09 | 9.76 | 5.668 | 2.658"]}, "host_crystal": {"primitive_cell_Å": ["5.1136 0.0000 -0.0068", "0.0000 5.1816 0.0000", "-0.8647 0.0000 5.2237"], "supercell_matrix": [[-1, 2, -1], [1, 2, 1], [2, -1, -1]], "nearest_image_Å": 12.4, "means_over_directions_in_r²SCAN": {"optical_permittivity": 4.55, "static_permittivity": 17.6, "mean_longitudinal_optical_phonon_meV": 83}, "masses_of_one_band_and_valley_in_HSE06": {"electron": {"density_of_states": 1.6, "harmonic_mean": 1.3}, "hole": {"density_of_states": 3.1, "harmonic_mean": 2.7}}}, "notes_on_the_results": {"notes_with_values_in_HSE06_unless_they_name_another_method": ["At the other charge's structure Si_Hf–v_O(-2) has a lower electronic state than the one whose values are given: by 0.15 eV in DD-r²SCAN (net spin 2 μB), 0.09 eV in HISS (net spin 2 μB) and 0.07 eV in r²SCAN (net spin 0 μB).", "This Si_Hf–v_O(-3) lies 0.08 eV above the lowest that was found at that charge, and so is metastable. The level between the two charges' lowest states is at 5.39 eV from the valence band's edge.", "In Si_Hf–v_O(-3), Si has left its site.", "Si_Hf–v_O(-3) is never the lowest charge (a negative U), by at least 0.14 eV: -2 and -4 are equal at 5.24 eV from the valence band's edge."]}, "run_times": ["HSE06 relaxation and search for lower electronic states in our DFT code, 4 runs (143 atoms): 34 to 45 s each on one H100.", "HSE06 in our DFT code: both charges' relaxations, the points of both curves, and the searches for lower electronic states (143 atoms): 260 s on one H100.", "HSE06 relaxation of the perfect supercell, and band edges in the primitive cell, in our DFT code (144 atoms): 19 s on one H200.", "HSE06 electron–phonon couplings with the band edges in our DFT code (143 atoms): 167 s on one H100.", "DD-r²SCAN in our DFT code: both charges' relaxations, the points of both curves, and the searches for lower electronic states (143 atoms): 349 s on one H100.", "DD-r²SCAN relaxation of the perfect supercell, and band edges in the primitive cell, in our DFT code (144 atoms): 17 s on one H200.", "HISS in our DFT code: both charges' relaxations, the points of both curves, and the searches for lower electronic states (143 atoms): 380 s on one H100.", "HISS relaxation of the perfect supercell, and band edges in the primitive cell, in our DFT code (144 atoms): 49 s on one H200.", "r²SCAN in our DFT code: both charges' relaxations, the points of both curves, and the searches for lower electronic states (143 atoms): 1,509 s on 32 vCPUs (AMD EPYC 9755).", "r²SCAN relaxation of the perfect supercell, and band edges in the primitive cell, in our DFT code (144 atoms): 20 s on 32 vCPUs (AMD EPYC)."]}